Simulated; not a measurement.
{"formula": "VZn", "space_group": "P4/mmm", "property": "magnetocrystalline anisotropy and orbital moments", "method": {"name": "r²SCAN with spin–orbit coupling, in the projected form, by second variation, summed by tetrahedra", "program": "dft", "known_error": "On 20 ferromagnetic metals in our tests, given their measured structures and orders, it had the measured easy direction for 16 and the anisotropy constant within a factor of two for 10, but another order can reverse its sign. r²SCAN has no unique form for spins that can tilt. On 60 random magnets with small cells, in the DFT code but with smearing, older PAW data and coarser k-meshes, the spin–orbit part in its multicollinear form, which we trust less, differed from the projected form's by a median of 21%, and had the other sign for 6. In the projected form, second variation came within 10% of self-consistent runs for 56 of the 58 of those that had both."}, "notes": ["In the calculated order, spins are opposed in all of the V–V pairs at 2.60 Å and in none at 3.67 Å. The real crystal's pattern can be another.", "The anisotropy is for 0 K, and includes the dipolar energy. We haven't tested the orbital moments against measurements.", "The remaining notes are on the crystal's structure and ground state.", "r²SCAN can give a metal moments that are too large, or that the real one lacks, and can choose the wrong order.", "r²SCAN's large moments on V made several metals' volumes over 5% too large in our tests."], "structure": {"cell": {"a": 2.596, "c": 4.102}, "sites": [["V", "1a", 0, 0, 0], ["Zn", "1d", 0.5, 0.5, 0.5]], "relaxed_in": "r²SCAN", "starting_structure": "a calculated one, made by putting other elements into a structure from the Materials Project or the Crystallography Open Database and relaxing it with the learned potential PET-OMat"}, "values": {"anisotropy_constant_MJ_per_m3": 0.045, "anisotropy_energy_meV_per_magnetic_atom": 0.0077, "easy_axis": "c", "direction_is_clear_of_the_k_point_error": true, "orbital_moments_μB": {"spins along c": {"V": -0.021}, "spins along a": {"V": -0.025}}}, "ground_state": {"method": "r²SCAN", "program": "dft", "energy_above_hull_meV_per_atom": 0, "magnetic_order": "antiferromagnetic"}, "notes_on_the_results": {"notes": ["Spin–orbit coupling is added to the collinear state by second variation. In r²SCAN the spin moments within atomic spheres are V ±1.63 μB.", "The easy axis is c. Spins at right angles to it, along a, cost 0.0077 meV per magnetic atom more, so K = 0.045 MJ/m³, to within about 0.003 from the k-points and how they are summed.", "In meV per magnetic atom, the energy along a less that along c is made of −0.0111 from spin–orbit coupling in second variation with smearing, +0.0002 from removing the smearing and +0.0186 from the dipolar fields between the atoms (without a sample's shape). Half the change in each element's spin–orbit energy is V +0.0034, Zn −0.0144. That splits what two elements cause together equally between them, and would add up to the first part if second order were exact.", "Orbital moments are means over a site's atoms, projected on orthogonalised (Löwdin) atomic orbitals, in second variation, and positive where parallel to the atom's spin.", "The dipolar part is summed over the spin density of the run without spin–orbit coupling. It leaves out each atom's field on itself, taking an atom to be all the points that lie nearest to it. With touching spheres as the atoms, it would be +0.0216 meV per magnetic atom, in place of +0.0186.", "In its projected form, r²SCAN sees the spin density only along the direction that is being tested, so a tilt of the spins away from that direction has no exchange field.", "The finest k-mesh has 6,912 points. The directions' energies are summed on it by tetrahedra, which have no smearing but converge more slowly with the k-mesh. The density, the spin and orbital moments and the elements' shares have a Gaussian smearing of 0.1 eV. The PAW data and the cutoff, of 429 eV, are the defaults of the DFT code."]}, "run_times": {"this_property": ["r²SCAN single point (4 atoms, 864 k-points, spin-polarised): 10 s on 4 vCPUs (Intel Xeon).", "NumPy and SciPy, dipolar sum over the spin density: 1 s on 4 vCPUs (Intel Xeon).", "r²SCAN single point with force-theorem magnetic anisotropy, continued from the converged state (4 atoms, 864 k-points, 6,912-point k-mesh for the non-self-consistent bands, spin-polarised): 88 s on 4 vCPUs (Intel Xeon).", "Together these used 6.6 vCPU-minutes."]}}